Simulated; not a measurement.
{"formula": "Rb2BaNp2O7", "space_group": "I4/mmm", "property": "refractive index and optical absorption", "method": {"name": "r²SCAN by independent particles, moved to HSE06's gap, without excitons, local fields, phonons or spin–orbit coupling", "program": "dft", "known_error": "We have no test on magnets, and in our tests on 54 other crystals with direct gaps over 1.2 eV, it missed the refractive index measured below the gap by 3% on average."}, "notes": ["Spin–orbit coupling, which is left out, splits a partly filled f shell, and may change the gap and this spectrum markedly.", "The onsets share the error of HSE06's gap. We have no test on such magnets, and in our tests on four magnetic dioxides of actinides HSE06 missed the measured gap by 0.3 eV on average.", "Coordinates of k are in the reciprocal axes of the conventional cell.", "The remaining notes are on the crystal's structure and ground state.", "A partly filled 5f shell has several states in r²SCAN, and a calculation can end in one that is up to 0.1 eV per atom above the lowest, with another gap and another ranking of the magnetic orders.", "The ground state's moments on neptunium are the spins alone, without the orbital moments that spin–orbit coupling brings. The real moments on neptunium, and their order, may be quite different, or they may vanish.", "r²SCAN puts the filled 5f levels of neptunium too high and the empty ones too low, so the real gap may be much wider than r²SCAN's, as it was by 1.5 to 2 eV in our tests of three dioxides.", "With spin–orbit coupling a gap in r²SCAN is usually too narrow, so it needn't be nearer the real one than the gap without.", "r²SCAN can choose the wrong magnetic order, or give one to a crystal that really has none."], "caution": "Some of these results are doubtful; see the notes after them.", "values": {"refractive_index_at_long_wavelengths": 1.96, "electronic_permittivity": 3.83, "refractive_index_at_589_nm": 2.02, "birefringence_at_long_wavelengths": 0.039, "birefringence_at_589_nm": 0.033, "abbe_number": null, "onset_of_direct_absorption_at_1_per_μm_eV": 3.0, "onset_above_band_gap_eV": 0.46, "onset_of_direct_absorption_at_10_per_μm_eV": 4.01, "direct_absorption_at_589_nm_per_μm": 0, "efficiency_of_an_ideal_solar_cell_0.5_μm_thick_by_direct_absorption_percent": 3.8}, "structure": {"cell": {"a": 4.387, "c": 22.496}, "sites": [["Rb", "4e", 0, 0, 0.1903], ["Ba", "2a", 0, 0, 0], ["Np", "4e", 0, 0, 0.4042], ["O", "2b", 0, 0, 0.5], ["O", "4e", 0, 0, 0.3174], ["O", "8g", 0, 0.5, 0.0872]], "relaxed_in": "r²SCAN", "starting_structure": "a calculated one from the Alexandria database"}, "ground_state": {"method": "r²SCAN", "program": "dft", "energy_above_hull_meV_per_atom": 9, "magnetic_order": "antiferromagnetic"}, "notes_on_the_results": {"notes": ["Every transition is moved up by 2.11 eV, which makes the least direct gap 3.00 eV, as in HSE06. The band gap in HSE06 is 2.54 eV, and without phonons nothing is absorbed between the two.", "The transition across r²SCAN's least direct gap, at the zone-boundary point k = (0, 0, 1), is weak: its Kane energy 2|p|²/m is 0.04 eV, as a mean over polarisations (0.06 across c and 0.00 along c). No transition at that point up to 3.0 eV higher has a mean Kane energy of 1 eV.", "Some polarisation reaches 1 per μm at 3.00 eV, and at 3.70 eV all of them do, a spread of 0.70 eV. By axis, it is first reached at 3.00 eV across c and 3.31 eV along c.", "Up to 10 eV, the mean ε₂, smoothed by 0.1 eV, has peaks of 0.97 at 4.3 eV, 3.7 at 7.7 eV and 3.8 at 8.7 eV.", "The mean index rises by 0.0622 from 656 to 486 nm, for an Abbe number of 16.4, which doesn't count, since with phonons the crystal would absorb some of that light across its indirect gap.", "Sunlight (AM1.5G) offers 5.8 mA/cm² above the band gap of 2.54 eV, of which a film 500 nm thick on a mirror, with no reflection at its front, absorbs 1.9 by direct transitions. With only the radiative loss of a perfect absorber with that gap, a film's efficiency would be 3.8%. With so indirect a gap a real film also absorbs with a phonon's help, as silicon does, and could be far more efficient. That is as uncertain as the absorption near the edge.", "The shift exceeds the gap that it corrects, so the strength of the absorption near the edge is uncertain. Where that absorption is strong, the index is uncertain too, even at long wavelengths. In a magnet one shift for all transitions is crude, and those within an ion's own shell, which colour many such crystals, are missing. Its magnetic order, with its orbitals, has less symmetry than the given structure, and so adds to any difference between polarisations. Domains, or warmth, would average that part out. With Np, spin–orbit coupling could lower the edge by anything from almost nothing to about 1.2 eV, and no value from this spectrum is corrected for that. If p, d or f levels of Np form a band edge, spin–orbit coupling mixes them, which can brighten a weak or forbidden transition, though not one that parity forbids, and can shrink the spread between polarisations. r²SCAN misplaces the f levels of Np, so the transitions from or to them are unreliable.", "The order of its spins splits polarisations that the given structure makes alike, so the spread of the onsets is unsure, and the birefringence may owe something to that order.", "The remaining notes are on the crystal's structure and ground state.", "A distortion to a lower symmetry strains the crystal by up to 0.5% and shifts atoms by up to 0.04 Å, which is averaged out in the structure that is given."]}, "run_times": {"this_property": ["HSE06 single point with band energies, 2 runs (12 atoms, 35 k-points, bands at 6 k-points, spin-polarised): 6.4 to 9.6 min each on 16 vCPUs (Intel Xeon).", "PBEsol+U single point, 2 runs (12 atoms, 20 k-points, spin-polarised): 25 to 46 s each on 4 vCPUs (Intel Xeon).", "PBEsol+U search for the lowest filling of the orbitals (12 atoms, 20 k-points, spin-polarised, light settings): 73 s on 4 vCPUs (Intel Xeon).", "r²SCAN single point with independent-particle optics, 2 runs (12 atoms, 200 k-points, spin-polarised): 1.7 min (1 k-point for the optics, 46 empty bands) and 26 min (73 empty bands, k·p interpolation between the k-points) on 16 vCPUs (Intel Xeon).", "Together these used 12 vCPU-hours."]}}